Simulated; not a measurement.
{"material": "amorphous Sb₁₉Ge₁₂Se₆₉", "nominal_atomic_percent": {"Ge": 12.0, "Sb": 19.0, "Se": 69.0}, "how_its_cells_were_made": "A learned potential (a NEP) cooled 6 melts of about 100 atoms (starting temperature 1200 K) at 0.7 K/ps, under 0.3 GPa, and another, PET-MAD, annealed them. VASP, in r²SCAN+rVV10 without spin, then relaxed each glass's atoms and volume at 0 K. The melts were cooled under a load, which was chosen to bring six trial glasses near their measured densities. So fast a quench leaves more disorder than a real glass has, and the composition may really crystallise or unmix.", "cell": "Number 4 of 6. One cell's values scatter about the glass's.", "atoms_in_the_cell": {"Ge": 12, "Sb": 20, "Se": 71}, "structure": {"method": "A learned potential's quench, last relaxed in r²SCAN+rVV10 by our DFT code.", "cubic_cell_side_angstrom": 14.604, "positions_angstrom": {"Ge": [[5.01, 13.07, 12.81], [3.79, 1.75, 13.25], [4.52, 9.45, 12.91], [9.74, 13.69, 13.71], [0.63, 2.21, 0.29], [0.29, 2.82, 3.79], [4.75, 4.43, 6.4], [10.09, 13.15, 6.07], [9.89, 7.61, 0.87], [12.7, 11.47, 12.44], [7.92, 4.53, 0.93], [0.67, 12.17, 2.86]], "Sb": [[7.14, 4.99, 4.16], [11.87, 2.44, 7.03], [12.22, 8.45, 10.21], [13.4, 6.21, 3.14], [5.59, 14.46, 7.64], [9.67, 5.47, 7.38], [7.12, 8.58, 9.15], [1.58, 8.52, 2.45], [8.88, 13.42, 2.63], [11.87, 5.7, 13.37], [10.35, 9.16, 6.92], [13.0, 11.42, 5.11], [14.45, 12.33, 9.79], [1.72, 7.8, 12.1], [3.6, 7.79, 5.48], [4.53, 4.69, 11.77], [5.23, 11.02, 5.05], [10.78, 9.92, 3.01], [7.07, 6.41, 12.93], [3.31, 1.15, 4.93]], "Se": [[10.22, 0.18, 11.66], [9.64, 7.34, 13.06], [9.11, 1.65, 8.83], [9.34, 9.57, 9.81], [0.41, 10.51, 1.17], [6.36, 13.9, 3.33], [8.24, 11.88, 13.62], [14.3, 8.34, 4.28], [7.03, 3.65, 6.4], [0.6, 6.48, 1.21], [4.87, 12.64, 9.58], [11.76, 6.94, 7.68], [14.58, 4.02, 13.43], [14.23, 3.27, 7.82], [5.53, 0.38, 14.13], [7.34, 2.95, 2.57], [0.61, 10.39, 8.24], [9.14, 11.23, 5.12], [0.45, 12.01, 12.24], [3.29, 9.48, 10.9], [5.52, 8.65, 3.93], [7.99, 8.07, 6.72], [3.86, 9.94, 6.98], [10.82, 4.12, 5.37], [3.46, 13.62, 6.41], [4.49, 4.98, 4.09], [0.36, 4.85, 4.93], [13.12, 13.15, 3.17], [4.27, 11.38, 14.27], [1.99, 2.91, 2.08], [14.28, 1.68, 9.53], [2.74, 13.34, 2.48], [13.13, 2.64, 12.19], [8.23, 1.31, 10.91], [2.33, 5.61, 10.81], [6.46, 6.42, 0.87], [8.53, 9.31, 1.74], [6.96, 12.19, 7.54], [8.93, 13.28, 8.19], [6.55, 0.82, 5.1], [12.68, 9.15, 12.74], [10.89, 3.34, 12.89], [3.35, 2.71, 7.13], [6.45, 4.39, 9.72], [1.0, 11.33, 5.08], [4.07, 2.27, 10.94], [1.69, 0.62, 13.5], [7.96, 6.11, 10.09], [8.01, 3.75, 13.35], [12.08, 8.35, 1.24], [11.9, 12.75, 14.27], [9.99, 5.4, 1.75], [6.94, 12.34, 11.59], [3.52, 7.67, 14.1], [3.95, 3.86, 14.27], [9.36, 0.68, 0.83], [12.78, 2.75, 2.67], [12.69, 5.99, 10.91], [12.32, 13.21, 6.92], [0.88, 14.33, 8.56], [10.03, 0.27, 4.43], [10.72, 7.89, 4.57], [6.82, 9.06, 12.53], [13.29, 1.11, 1.07], [0.24, 8.39, 9.39], [11.93, 12.07, 10.23], [4.62, 6.5, 7.52], [0.68, 0.9, 5.08], [10.66, 3.55, 9.15], [3.34, 13.56, 11.17], [3.74, 11.22, 2.9]]}}, "density": {"method": "The volume that VASP's r²SCAN+rVV10 gave after the learned potential's quench.", "known_error": "It was about 4% under the measured density in 32 chalcogenide glasses and films.", "g_per_cm3": 4.75}, "thermal_conductivity": {"method": "Calculated by the harmonic theory of Allen and Feldman, in r²SCAN+rVV10 without spin, by our plane-wave PAW DFT code. That relaxed the cell's atoms again at its volume, to 0.003 eV/Å, and found its force constants by perturbation theory, at 300 eV and Γ. They were interpolated to 4×4×4 wavevectors. The long-ranged forces of the Born charges are left out in this cell, where the filled and empty levels at that k-point, which may be a defect's, lie within 0.5 eV, and the levels there are smeared by 0.05 eV. A mode's diffusivity sums its couplings to the others by the heat flux, and we gave that sum's delta function a Gaussian's standard deviation of 0.35 meV, which is four spacings of the lower half of the modes. The modes have Bose–Einstein statistics, and the structure is frozen at every temperature. Anharmonicity, the long free paths of sound waves, any electrons' heat and a film's interfaces are left out.", "known_error": "It usually reads low, and it failed its check on changes. For about 35 chalcogenide glasses and films at room temperature, it gave a median of about 0.75 of the measured value, and 0.6 to 1.15 for eight in ten. Most bulk selenides read about 0.7, as did Ge₂Sb₂Te₅, the best-measured film, while one laboratory's films and two Te-rich glasses mostly read high. It followed the changes among bulk Ge–Ga–Se glasses, but among like tellurides it did worse than assuming none. Other temperatures are unchecked, and many such glasses soften or crystallise below 600 K.", "at_300_k_w_per_m_k": 0.138, "along_x_y_and_z_at_300_k_w_per_m_k": [0.124, 0.153, 0.137], "by_temperature_w_per_m_k": {"100 K": 0.127, "150 K": 0.133, "200 K": 0.136, "250 K": 0.137, "300 K": 0.138, "400 K": 0.139, "500 K": 0.139, "600 K": 0.139}}, "run_times": ["r²SCAN+rVV10 relaxation, perturbation theory and Allen–Feldman sums in our DFT code (103 atoms): 1,105 s on 16 vCPUs (AMD EPYC)."]}